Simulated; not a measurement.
{"formula": "Na5Pu3O12", "space_group": "P-62m", "property": "magnetic ordering temperature, exchange couplings and magnons", "method": {"name": "r²SCAN linear response, with a classical Monte Carlo", "program": "The DFT code and UppASD 6.0.2", "known_error": "Our tests had too few crystals with such spins to give its error, but a weak ferromagnet's temperature can be over ten times too high."}, "notes": ["These values belong to the calculated collinear order, which may well not be the real one, and another order would have others.", "The spins are turned slightly, with all the electrons free to relax, and the energy is mapped on E = −Σ J e·e over pairs of unit vectors, so a positive J favours parallel spins.", "The response is on a k-mesh of 378 points, with 212 empty bands and a smearing of 0.1 eV.", "The response leaves out the U with which the crystal was relaxed.", "The Curie–Weiss temperature is much rougher than an ordering temperature, and can have the wrong sign where couplings compete.", "An element's sites are numbered as they come in the structure.", "The remaining notes are on the crystal's structure and ground state.", "r²SCAN+U can choose the wrong magnetic order, or give one to a crystal that really has none."], "caution": "Some of these results are doubtful; see the notes after them.", "structure": {"cell": {"a": 9.579, "c": 3.445}, "sites": [["Na", "2c", "1/3", "2/3", 0], ["Na", "3f", 0.2853, 0, 0], ["Pu", "3g", 0.6627, 0, 0.5], ["O", "3f", 0.5272, 0, 0], ["O", "3f", 0.7986, 0, 0], ["O", "6k", 0.2201, 0.4443, 0.5]], "relaxed_in": "r²SCAN+U (U = 1 eV on Pu)", "starting_structure": "a calculated one from the Alexandria database"}, "values": {"curie_temperature_K": null}, "ground_state": {"method": "r²SCAN+U", "program": "dft", "energy_above_hull_meV_per_atom": 34, "magnetic_order": "ferromagnetic", "kind_of_order_is_decided_in_this_method": false}, "notes_on_the_results": {"notes": ["Because of the f moments of Pu, none of the figures below is given as a value.", "An oxide or a halide without a gap is often a false metal, whose couplings can be far from the real crystal's.", "In this calculation it is a metal. Its spins are Pu 1.67 μB, with what they induce around them. The moments on O1 (0.12 μB) and O2 (0.12 μB) count as induced, and not as spins. Spin–orbit coupling is left out, and the functional describes the f moments of Pu badly, so what follows may be far from the truth.", "The chief couplings in meV, each with the first atom's number of such neighbours: Pu–Pu +53.4 (2 at 3.45 Å), +0.36 (4 at 5.50 Å), +1.1 (2 at 6.89 Å).", "All of one atom's couplings add up to: Pu +110 meV. The model fades them out between 7 and 14 Å, and each sum is of the faded ones, though the chief couplings are given whole.", "In the model this order is stable against every small turn, so no spiral, canting or other order lies lower.", "In a classical Monte Carlo (UppASD) it orders at 39 K, against 425 K in mean field. Its couplings of over a twentieth of the strongest join the spins only into chains. The Monte Carlo's figure then rests on what little holds the order together, and on the shape of the sample that was simulated, so it isn't given as a value. Whether and where the real crystal orders would also depend on quantum fluctuations and on the anisotropy, which is left out. The Curie–Weiss temperature is +425 K.", "Magnons, by UppASD's linear spin-wave theory without anisotropy: their band is 259 meV wide, and the stiffness D of ħω = Dq² is 25 meV Å², the geometric mean of three principal values that run from 4.4 to 830. That is an exchange stiffness A of 0.18 pJ/m. The higher magnons would be broadened by the electrons' spin flips.", "The remaining notes are on the crystal's structure and ground state.", "The ground state's moments on plutonium are the spins alone, without the orbital moments that spin–orbit coupling brings. The real moments on plutonium, and their order, may be quite different, or they may vanish.", "The magnetic order is undecided, since the lowest states are too close to rank with confidence.", "The crystal comes out as a metal with its U, which suits insulators: a U favours moments, and an order of charges or orbitals that would open a gap can be missed."]}, "run_times": {"this_property": ["r²SCAN single point (20 atoms, 72 k-points, spin-polarised, light settings): 60 s on 4 vCPUs (Intel Xeon).", "r²SCAN single point with exchange couplings (20 atoms, 378 k-points, spin-polarised): 40 min on 16 vCPUs (Intel Xeon).", "UppASD, classical Heisenberg Monte Carlo temperature scan with the model's ground state and spin waves (3 spins and 165 couplings per cell, supercells of some thousands of spins): 17 s on 16 vCPUs (Intel Xeon).", "Together these used 11 vCPU-hours."]}}